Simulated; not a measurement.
{"formula": "GaAl2", "space_group": "Pnma", "property": "relaxed structure and formation energy", "method": {"name": "r²SCAN", "program": "dft", "known_error": "On alloys and other crystals with few anions or none in our tests, it missed measured formation enthalpies by 0.05 eV per atom and volumes by 1.5% on average. Its competing phases and elements may have used any of our builds. Put on one zero, their energies agreed within 0.13 meV per atom in nine of ten, but about one magnetic run in fifty ended in another state."}, "notes": ["A learned potential took the relaxation's first steps, and DFT finished it. No distortion of lower symmetry was looked for, except any that an order of spins or orbitals brings, so the crystal may be unstable against one.", "The hull is built from a list of measured and predicted phases of these elements, in the same method. Most of those were relaxed by a learned potential and then loosely by DFT, which in a few left the potential's cell as it was.", "The states at the Fermi level are averaged over about 0.1 eV.", "A label such as Al1 counts that element's sites, in the structure's order.", "The formation energy is relative to α-Ga and fcc Al.", "Our list of phases has no other structure of this formula, so none was compared."], "values": {"formation_energy_eV_per_atom": 0.066, "energy_above_hull_meV_per_atom": 66, "cohesive_energy_eV_per_atom": 3.27, "band_gap_eV": 0.0, "states_at_fermi_level_per_eV_per_atom": 0.4, "unenhanced_sommerfeld_coefficient_mJ_per_K2_per_mol_of_atoms": 0.94, "density_g_per_cm3": 4.21, "volume_Å3_per_atom": 16.27, "magnetic_order": "none", "dimensions_of_bonding": 3, "is_polar": false, "nearest_neighbours_Å": {"Ga–Al": 2.8}, "neighbours": {"Ga": "10 Al at 2.80 to 2.94 Å and 2 Ga at 2.91 Å [cuboctahedron]", "Al1": "5 Ga (4 at 2.80 and 1 at 2.94 Å) and 7 Al (4 at 2.84, 1 at 2.85 and 2 at 2.88 Å) [cuboctahedron]", "Al2": "5 Ga at 2.81 to 2.89 Å and 7 Al (2 at 2.83, 4 at 2.84 and 1 at 2.85 Å) [cuboctahedron]"}, "lowest_mixture_of_other_formulas": [{"formula": "Al", "share_of_atoms": 0.667}, {"formula": "Ga", "share_of_atoms": 0.333}], "energy_above_that_mixture_meV_per_atom": 66}, "structure": {"cell": {"a": 5.765, "b": 3.914, "c": 8.65}, "sites": [["Ga", "4c", 0.13, 0.25, 0.0893], ["Al", "4c", 0.12, 0.25, 0.7497], ["Al", "4c", 0.1306, 0.25, 0.4203]], "relaxed_in": "r²SCAN", "before_relaxation": {"source": "a calculated one from the Alexandria database", "space_group": "Pnma", "cell": {"a": 5.951, "b": 4.082, "c": 8.417}, "sites": [["Ga", "4c", 0.1303, 0.25, 0.088], ["Al", "4c", 0.1205, 0.25, 0.7513], ["Al", "4c", 0.1269, 0.25, 0.4189]]}}, "notes_on_the_results": {"notes": ["The relaxed crystal is itself among the listed phases, one from Alexandria.", "No moments survive from a start with parallel spins."]}, "run_times": {"relaxation_and_ground_state": ["The learned potential PET-MAD, first guess at the structure, which DFT may not use (12 atoms): 14 s on 4 vCPUs (AMD EPYC).", "r²SCAN single point, 4 runs (12 atoms): from 9 s (168 k-points, light settings) to 18 s (432 k-points) on 4 vCPUs (AMD EPYC), summing to 54 s.", "r²SCAN relaxation, 2 runs (12 atoms): 13 s (210 k-points, 7 steps) and 15 s (432 k-points, 8 steps) on 16 vCPUs (AMD EPYC).", "r²SCAN single point with band energies (12 atoms, 240 k-points, bands at 215 k-points): 9 s on 16 vCPUs (AMD EPYC).", "Together these used 14 vCPU-minutes."]}}